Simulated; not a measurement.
{"material": "amorphous SiO₂/largely crystalline HfO₂ with an oxide layer of 75% Be and 25% Sr", "family": "dipole layers between amorphous silica and largely crystalline hafnia", "design": {"dopant": "Be", "codopant": "Sr", "share": 25}, "added_cations_1e14_per_cm2": {"Be": 5.44, "Sr": 1.81}, "method": "Learned potentials made this structure. NEP89 quenched the two films, and PET-MAD relaxed them, and then, with every mass set to 25 u, melted the middle of the stack at 5000 K, held it at 3200 K for 4.5 ps, cooled it to 1400 K in 9 ps and then to 100 K, and relaxed it. r²SCAN at 500 eV (PAW, Γ point, dipole correction) then relaxed it for up to 12 steps, towards 0.12 eV/Å. Atoms tagged 0 stayed where the potentials put them, and those tagged 2 moved as one body. The undoped stacks' and crystalline oxides' values were calculated beforehand in the DFT code, with the same PAW files. A threshold shift is the vacuum step of a blank, which is the same stack with a layer of HfO₂, less this stack's.", "check_against_measurements": "This method missed its check: for six elements, differences between mean shifts were 0.32 V off, where 0.25 was allowed and predicting no change gives 0.44. That supports a large change's direction, and not its size. The other quantities are unchecked. No measured shift was compared for Be. Measured with Sr alone, in other stacks: the most negative of five caps of unknown dose (Kirsch et al., Applied Physics Letters, 2008), whose shifts were 0.25 to 0.6 V in size (Sivasubramani et al., VLSI Symposium 2007).", "limits": "There is no silicon channel, gate metal or fixed charge, and the layer was put at the interface by hand. The potentials have no explicit long-range electrostatics. PET-MAD's energies favour large dipoles more than r²SCAN's do, so it probably exaggerates differences between layers. The slab's free faces can set its gap. The melt's height is fixed by an assumed volume for each oxide, which the added thickness mostly repeats.", "note": "This is one small glass. Its step scatters from glass to glass by 0.6 to 1.2 V, depending on the layer, so only the mean of many is a prediction. A state's shares are as the DFT code divides it among the atoms, and another division would give other shares.", "zero_of_the_shifts": "The blank only adds HfO₂ to HfO₂, which should shift nothing, yet its vacuum step lies 0.26 ± 0.05 V from that of the stack with no layer, for an unknown cause. So the zero of these shifts is unsure by about that much, and those from the blank were mostly more negative than the measured ones.", "threshold_shift_of_all_cells_V": {"mean": -0.321, "standard_error": 0.072, "cells": 128, "mean_from_the_stack_with_no_layer": -0.056}, "r2SCAN": {"vacuum_step_hafnia_less_silica_eV": -1.087, "slab_gap_eV": 4.361, "highest_filled_state_shares": {"O": 0.95, "Si": 0.0, "Hf": 0.04, "Sr": 0.0, "Be": 0.01}, "lowest_empty_state_shares": {"O": 0.41, "Si": 0.0, "Hf": 0.57, "Sr": 0.0, "Be": 0.01}, "threshold_shift_V": -0.084, "largest_force_left_eV_per_angstrom": 0.048, "dopants": {"Be": {"effective_coordination_number": 3.1, "oxygen_bond_angstrom": 1.577, "share_of_its_oxygens_on_Si": 0.25, "share_of_its_oxygens_on_Hf": 0.75}, "Sr": {"effective_coordination_number": 5.11, "oxygen_bond_angstrom": 2.568, "share_of_its_oxygens_on_Si": 0.3, "share_of_its_oxygens_on_Hf": 0.8}}, "Si_O_Si_bridges": 44, "oxygens_on_one_Si": 8, "O_O_bonds": 0}, "structure_from_the_learned_potentials": {"cell_angstrom": [10.5, 10.5, 28.0], "elements": "O O O O O Si Si O O O O O O O Si O O Si O O O Si Si Si Si O O Si O O O Si O Si O O O O O O O Si O O O Si O Si O O Si Si O O Si O Si O O Si Si O O O Si O Si O O Si O Si Hf Hf Hf Hf Hf O O O O Hf O O Hf O Hf Hf Hf O O O O Hf O Hf O O O O O O O O O O O O O O O Hf Hf O Hf O Hf O O O Hf O Hf O O O O Hf O Hf O Hf Hf Hf O O O O O O O O O Hf Sr O Sr O O Be Be O O O Be O Be O Be Be", "tags": "1110111100111110000111101000101100000110110110000100000100101100011000012121212121222121221112221112222122112112122122121111221111112122122122111111111111111111", "positions_angstrom": [[9.347, 8.304, 14.062], [2.329, 7.769, 10.593], [2.09, 4.742, 10.278], [6.349, 4.383, 5.944], [7.006, 8.903, 9.544], [2.395, 10.109, 13.475], [1.907, 4.626, 11.904], [4.719, 7.282, 11.646], [3.03, 7.819, 6.296], [0.044, 4.913, 8.674], [10.27, 0.366, 10.0], [5.598, 2.921, 13.092], [9.427, 2.946, 10.017], [5.948, 5.104, 11.806], [3.112, 7.425, 11.948], [4.617, 9.996, 6.464], [5.6, 1.878, 5.95], [1.66, 4.864, 8.73], [2.139, 3.711, 7.698], [2.975, 3.589, 12.463], [7.433, 7.28, 11.576], [6.568, 3.589, 11.939], [2.469, 8.988, 9.561], [7.954, 4.515, 6.208], [6.058, 6.535, 11.078], [3.749, 8.804, 8.645], [10.024, 2.492, 7.63], [2.183, 3.877, 6.077], [6.366, 2.88, 10.436], [4.959, 3.397, 8.023], [8.021, 9.771, 11.918], [9.544, 4.153, 13.344], [3.728, 3.622, 5.647], [8.817, 10.15, 6.344], [9.662, 0.844, 5.612], [1.021, 2.878, 5.482], [1.15, 9.013, 8.643], [3.125, 0.838, 12.588], [6.212, 6.468, 9.461], [2.187, 6.271, 8.135], [9.723, 3.058, 14.485], [2.769, 1.313, 11.026], [5.723, 0.973, 8.423], [9.476, 8.434, 10.107], [2.587, 10.362, 10.349], [6.803, 7.678, 8.495], [1.872, 5.429, 5.669], [10.202, 9.527, 9.126], [5.679, 7.827, 7.326], [2.958, 8.653, 12.978], [5.149, 3.364, 6.396], [10.038, 2.383, 6.002], [9.385, 9.998, 7.845], [8.171, 4.303, 7.823], [5.798, 0.552, 6.84], [3.954, 2.037, 10.183], [9.48, 3.697, 8.572], [8.848, 3.365, 5.462], [9.587, 1.484, 12.239], [4.233, 8.568, 7.131], [8.014, 8.63, 10.82], [0.34, 4.347, 12.334], [7.244, 10.468, 6.461], [8.555, 5.945, 5.691], [9.135, 7.288, 6.411], [1.359, 2.105, 10.903], [5.28, 2.335, 9.278], [8.223, 7.359, 7.77], [0.26, 7.228, 6.588], [1.817, 6.752, 6.624], [8.934, 8.699, 5.609], [10.25, 1.755, 10.813], [1.078, 1.421, 22.102], [5.214, 4.868, 18.427], [3.672, 3.172, 21.017], [10.466, 8.381, 18.346], [8.921, 6.672, 20.994], [6.406, 6.55, 18.547], [2.556, 4.92, 20.722], [3.878, 6.66, 18.923], [7.801, 4.922, 20.709], [2.643, 3.217, 16.71], [5.043, 3.176, 22.49], [7.485, 10.166, 22.527], [6.337, 1.42, 22.113], [10.161, 9.706, 16.305], [3.673, 6.673, 21.014], [8.234, 10.426, 16.855], [8.919, 10.171, 20.993], [2.23, 3.169, 22.538], [9.123, 6.775, 18.801], [1.735, 8.523, 17.15], [2.443, 6.077, 12.544], [6.338, 4.921, 22.11], [10.288, 3.171, 22.469], [1.082, 4.919, 22.104], [7.056, 8.692, 17.217], [3.504, 1.358, 17.029], [1.155, 6.572, 18.715], [5.082, 1.428, 20.532], [5.083, 8.422, 20.53], [7.486, 6.672, 22.525], [2.228, 6.672, 22.531], [4.464, 10.089, 18.805], [7.802, 8.421, 20.706], [10.33, 1.425, 20.512], [1.145, 3.081, 18.449], [1.187, 0.276, 18.483], [10.33, 8.425, 20.514], [6.327, 3.152, 18.767], [3.822, 3.207, 18.783], [6.339, 8.419, 22.109], [7.838, 3.184, 17.422], [7.486, 3.173, 22.527], [1.082, 8.422, 22.102], [9.861, 7.192, 16.392], [3.671, 10.175, 21.013], [5.042, 10.175, 22.485], [1.207, 5.123, 16.499], [2.227, 10.172, 22.534], [1.777, 0.064, 16.614], [3.805, 4.988, 16.904], [4.998, 1.507, 18.436], [6.56, 1.242, 17.106], [10.289, 6.673, 22.468], [5.042, 6.673, 22.49], [4.317, 7.692, 16.647], [5.293, 8.267, 18.265], [3.034, 10.277, 14.954], [2.612, 6.688, 17.31], [9.039, 9.883, 18.736], [0.074, 4.806, 18.431], [8.919, 3.172, 20.994], [9.229, 10.326, 13.366], [2.554, 1.424, 20.719], [10.33, 4.92, 20.516], [3.8, 3.162, 14.99], [2.557, 8.425, 20.721], [5.08, 4.926, 20.531], [9.162, 4.826, 16.859], [10.286, 10.177, 22.467], [7.801, 1.421, 20.716], [7.909, 0.155, 14.83], [7.818, 6.571, 17.054], [5.255, 5.524, 14.832], [1.175, 1.924, 15.953], [5.258, 0.96, 14.847], [7.363, 6.714, 15.102], [0.796, 10.188, 13.534], [10.202, 5.591, 15.796], [0.774, 1.623, 19.103], [6.588, 4.743, 16.789], [8.094, 3.902, 12.528], [9.564, 5.584, 14.231], [10.197, 2.281, 15.661], [9.121, 1.8, 16.71], [9.966, 8.412, 15.443], [9.031, 3.415, 18.948], [8.633, 6.915, 14.242], [3.993, 3.146, 13.447]]}, "structure_after_r2SCAN": {"cell_angstrom": [10.5, 10.5, 28.0], "elements": "O O O O O Si Si O O O O O O O Si O O Si O O O Si Si Si Si O O Si O O O Si O Si O O O O O O O Si O O O Si O Si O O Si Si O O Si O Si O O Si Si O O O Si O Si O O Si O Si Hf Hf Hf Hf Hf O O O O Hf O O Hf O Hf Hf Hf O O O O Hf O Hf O O O O O O O O O O O O O O O Hf Hf O Hf O Hf O O O Hf O Hf O O O O Hf O Hf O Hf Hf Hf O O O O O O O O O Hf Sr O Sr O O Be Be O O O Be O Be O Be Be", "tags": "1110111100111110000111101000101100000110110110000100000100101100011000012121212121222121221112221112222122112112122122121111221111112122122122111111111111111111", "positions_angstrom": [[9.537, 8.439, 13.71], [2.334, 7.782, 10.584], [2.171, 4.787, 10.242], [6.349, 4.383, 5.944], [6.99, 8.93, 9.517], [2.564, 10.178, 13.443], [2.01, 4.635, 11.854], [4.748, 7.342, 11.662], [3.03, 7.819, 6.296], [0.044, 4.913, 8.674], [10.304, 0.365, 9.999], [5.732, 2.904, 12.888], [9.445, 2.94, 10.001], [5.976, 5.165, 11.787], [3.129, 7.451, 11.925], [4.617, 9.996, 6.464], [5.6, 1.878, 5.95], [1.66, 4.864, 8.73], [2.139, 3.711, 7.698], [3.086, 3.582, 12.342], [7.428, 7.395, 11.591], [6.659, 3.661, 11.786], [2.469, 9.0, 9.548], [7.954, 4.515, 6.208], [6.084, 6.603, 11.078], [3.749, 8.804, 8.645], [10.024, 2.492, 7.63], [2.183, 3.877, 6.077], [6.457, 2.973, 10.29], [4.959, 3.397, 8.023], [8.053, 9.944, 11.808], [9.578, 4.297, 13.147], [3.728, 3.622, 5.647], [8.817, 10.15, 6.344], [9.662, 0.844, 5.612], [1.021, 2.878, 5.482], [1.15, 9.013, 8.643], [3.202, 0.864, 12.478], [6.235, 6.481, 9.472], [2.187, 6.271, 8.135], [9.575, 3.27, 14.358], [2.832, 1.345, 10.943], [5.723, 0.973, 8.423], [9.466, 8.447, 10.104], [2.608, 10.388, 10.294], [6.803, 7.678, 8.495], [1.872, 5.429, 5.669], [10.202, 9.527, 9.126], [5.679, 7.827, 7.326], [2.945, 8.671, 12.953], [5.149, 3.364, 6.396], [10.038, 2.383, 6.002], [9.385, 9.998, 7.845], [8.171, 4.303, 7.823], [5.798, 0.552, 6.84], [4.044, 2.052, 10.164], [9.48, 3.697, 8.572], [8.848, 3.365, 5.462], [9.806, 1.573, 12.218], [4.233, 8.568, 7.131], [8.008, 8.729, 10.796], [0.447, 4.347, 12.233], [7.244, 10.468, 6.461], [8.555, 5.945, 5.691], [9.135, 7.288, 6.411], [1.446, 2.158, 10.737], [5.331, 2.355, 9.24], [8.223, 7.359, 7.77], [0.26, 7.228, 6.588], [1.817, 6.752, 6.624], [8.934, 8.699, 5.609], [10.349, 1.79, 10.74], [1.173, 1.681, 21.712], [5.292, 5.13, 18.035], [3.767, 3.432, 20.627], [10.594, 8.658, 17.982], [9.016, 6.931, 20.604], [6.482, 6.802, 18.202], [2.651, 5.18, 20.332], [3.944, 6.933, 18.529], [7.896, 5.182, 20.319], [2.715, 3.455, 16.407], [5.138, 3.436, 22.101], [7.58, 10.426, 22.137], [6.432, 1.68, 21.723], [10.114, 9.852, 16.017], [3.768, 6.933, 20.624], [8.291, 10.64, 16.634], [9.014, 10.431, 20.603], [2.324, 3.429, 22.148], [9.209, 7.045, 18.427], [1.801, 8.758, 16.694], [2.53, 6.079, 12.536], [6.433, 5.181, 21.721], [10.382, 3.431, 22.079], [1.177, 5.179, 21.714], [7.11, 8.927, 16.888], [3.449, 1.576, 16.801], [1.245, 6.838, 18.334], [5.177, 1.688, 20.142], [5.178, 8.682, 20.14], [7.581, 6.931, 22.135], [2.323, 6.932, 22.141], [4.557, 10.33, 18.422], [7.897, 8.681, 20.316], [10.424, 1.685, 20.122], [1.178, 3.288, 18.084], [1.172, 0.429, 18.079], [10.425, 8.685, 20.124], [6.393, 3.41, 18.351], [3.896, 3.488, 18.403], [6.434, 8.679, 21.719], [7.907, 3.43, 17.027], [7.581, 3.432, 22.137], [1.176, 8.682, 21.712], [9.986, 7.36, 16.034], [3.766, 10.434, 20.624], [5.137, 10.434, 22.096], [1.276, 5.329, 16.137], [2.322, 10.432, 22.145], [1.832, 0.313, 16.193], [3.858, 5.246, 16.532], [5.048, 1.754, 18.054], [6.618, 1.466, 16.755], [10.383, 6.932, 22.078], [5.137, 6.933, 22.1], [4.43, 7.878, 16.235], [5.352, 8.502, 17.889], [3.361, 10.386, 14.827], [2.672, 6.935, 16.911], [9.091, 10.136, 18.441], [0.145, 5.051, 18.059], [9.014, 3.432, 20.604], [9.331, 10.435, 13.263], [2.649, 1.684, 20.329], [10.425, 5.18, 20.126], [3.999, 3.294, 14.807], [2.652, 8.685, 20.331], [5.175, 5.186, 20.141], [9.227, 5.067, 16.506], [10.381, 10.437, 22.078], [7.896, 1.681, 20.326], [7.951, 0.328, 14.573], [7.903, 6.819, 16.719], [5.296, 5.946, 14.547], [1.24, 2.192, 15.573], [5.526, 1.015, 14.497], [7.463, 7.022, 14.761], [0.997, 10.345, 13.793], [10.275, 5.817, 15.468], [0.795, 1.814, 18.688], [6.665, 5.033, 16.412], [8.192, 4.02, 12.262], [9.624, 5.777, 13.901], [10.245, 2.497, 15.438], [9.23, 1.975, 16.505], [10.113, 8.571, 15.126], [9.082, 3.697, 18.563], [8.724, 7.107, 13.888], [4.18, 3.245, 13.302]]}, "run_times": ["melt and quench of 2 cells with the learned potential PET-MAD, 64 runs (160 atoms): 2,404 to 5,234 s each on 4 vCPUs (AMD EPYC, Intel Xeon).", "r²SCAN relaxation, 128 runs (160 atoms): 104 to 851 s each on 16 vCPUs (AMD EPYC, Intel Xeon).", "HSE06 single point, 4 runs (160 atoms): 372 to 573 s each on 16 vCPUs (AMD EPYC, Intel Xeon)."]}